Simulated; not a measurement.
{"formula": "LaMgRu", "space_group": "P-62m", "property": "Mössbauer parameters", "of": {"nucleus": "99Ru"}, "method": {"name": "r²SCAN", "program": "dft", "known_error": "In our tests its isomer shifts missed 11 measured ones by 0.06 mm/s on average, of a range of 1.9."}, "notes": ["The parameters are for atoms at rest. Velocities are for the γ ray of 89.4 keV. The coupling is eQVzz, for the excited level's tabulated quadrupole moment Q of +231 mb (Stone, IAEA, INDC(NDS)-0833, 2021). A site's number counts its element's sites in the structure's order.", "The isomer shift is against Ru metal, from the density at the nucleus by a straight line that is fitted to the measured shifts of 11 sites. Four of those are complex ions, which we calculated in salts of our own choice. We haven't compared this nucleus's calculated couplings with measured ones."], "values": {"sites": {"Ru1": {"isomer_shift_mm_per_s": -0.08, "quadrupole_coupling_mm_per_s": -0.41, "Vzz_1e21_V_per_m2": -5.23, "asymmetry": 0, "Vzz_axis": "along c"}, "Ru2": {"isomer_shift_mm_per_s": 0.01, "quadrupole_coupling_mm_per_s": 0.2, "Vzz_1e21_V_per_m2": 2.64, "asymmetry": 0, "Vzz_axis": "along c"}}, "mean_isomer_shift_mm_per_s": -0.02}, "structure": {"cell": {"a": 7.298, "c": 4.293}, "sites": [["La", "3f", 0.4174, 0, 0], ["Mg", "3g", 0.7635, 0, 0.5], ["Ru", "1a", 0, 0, 0], ["Ru", "2d", "1/3", "2/3", 0.5]], "relaxed_in": "r²SCAN", "starting_structure": "a calculated one from the Alexandria database"}, "ground_state": {"method": "r²SCAN", "program": "dft", "energy_above_hull_meV_per_atom": 80, "magnetic_order": "none"}, "notes_on_the_results": {"notes": ["By Löwdin's projections, Ru1's d orbitals hold 8.05 electrons, and dxy + dx²−y² − (dxz + dyz)/2 − dz² is −0.10, with z along the axis of Vzz; Ru2's d orbitals hold 7.78 electrons, and dxy + dx²−y² − (dxz + dyz)/2 − dz² is −0.01, with z along the axis of Vzz. These counts move charge from anions to cations, so they compare only between sites with like neighbours, and to about 0.03 electron. A positive imbalance makes Vzz more positive, but uneven p orbitals, which aren't counted, often outweigh it.", "The remaining notes are on the crystal's structure and ground state.", "The crystal lies 80 meV per atom above another structure of this formula, one from OQMD in space group Cmce."]}, "run_times": {"this_property": ["r²SCAN single point with electric field gradients (9 atoms, 2,299 k-points): 13 s on 16 vCPUs (AMD EPYC).", "r²SCAN single point with electric field gradients (9 atoms, 1,215 k-points): 60 s on 4 vCPUs (Intel Xeon).", "r²SCAN single point (9 atoms, 588 k-points): 62 s on 4 vCPUs (Intel Xeon).", "Together these used 12 vCPU-minutes."]}}